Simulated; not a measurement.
{"formula": "Hf2CrPt9", "space_group": "P4/mmm", "property": "electric field gradients and quadrupole couplings", "method": {"name": "r²SCAN", "program": "dft", "known_error": "These runs use the DFT code's usual PAW data, as the ground state did."}, "notes": ["The gradients are for atoms at rest. Vzz is the tensor's principal value of largest size. A coupling is the size of eQVzz/h, for the isotope's tabulated quadrupole moment Q (Stone, IAEA, INDC(NDS)-0833, 2021). A site's number counts its element's sites in the structure's order.", "Spin–orbit coupling is left out, which can move the gradients at and beside Hf and Pt. In our tests it moved some heavy elements' by next to nothing, and Bi's in Bi₂Se₃ by over half.", "The gradients are those of the magnetic state, whose order, uneven filling of the orbitals or slight distortion can give a site a gradient or an asymmetry that the structure's symmetry forbids. Where it makes a site's atoms differ, the largest is given. An NQR line leaves out the hyperfine field of that order, which would split it.", "The remaining notes are on the crystal's structure and ground state.", "r²SCAN puts the magnetic metals Cr, Fe and Co too low in energy beside many of their compounds, so one that has been made can seem unstable, most of all where that element is among its competing phases.", "r²SCAN can give a metal moments that are too large, or that the real one lacks, and can choose the wrong order."], "caution": "Some of these results are doubtful; see the notes after them.", "structure": {"cell": {"a": 3.977, "c": 11.919}, "sites": [["Hf", "2g", 0, 0, 0.3281], ["Cr", "1a", 0, 0, 0], ["Pt", "1c", 0.5, 0.5, 0], ["Pt", "2e", 0, 0.5, 0.5], ["Pt", "2h", 0.5, 0.5, 0.3325], ["Pt", "4i", 0, 0.5, 0.1645]], "relaxed_in": "r²SCAN", "starting_structure": "a calculated one from the Alexandria database"}, "values": {"sites": {"Hf": {"Vzz_1e21_V_per_m2": -1.36, "asymmetry": 0.0, "isotope": "177Hf", "quadrupole_coupling_size_MHz": 111, "highest_NQR_line_MHz": 23.8}, "Cr": {"Vzz_1e21_V_per_m2": -2.32, "asymmetry": 0.0, "isotope": "53Cr", "quadrupole_coupling_size_MHz": 8.42, "highest_NQR_line_MHz": 4.21}, "Pt1": {"Vzz_1e21_V_per_m2": -2.2, "asymmetry": 0.0, "Vzz_axis": "along c"}, "Pt2": {"Vzz_1e21_V_per_m2": -7.37, "asymmetry": 0.22, "Vzz_axis": "at right angles to c"}, "Pt3": {"Vzz_1e21_V_per_m2": -8.91, "asymmetry": 0.0, "Vzz_axis": "along c"}, "Pt4": {"Vzz_1e21_V_per_m2": -4.43, "asymmetry": 0.04, "Vzz_axis": "at right angles to c"}}}, "ground_state": {"method": "r²SCAN", "program": "dft", "energy_above_hull_meV_per_atom": 4, "magnetic_order": "ferromagnetic", "kind_of_order_is_decided_in_this_method": false}, "notes_on_the_results": {"notes": ["By Löwdin's projections in the DFT code, Pt2's d orbitals hold 8.97 electrons, and dxy + dx²−y² − (dxz + dyz)/2 − dz² is +0.01, with z along the axis of Vzz; Pt3's d orbitals hold 8.96 electrons, and dxy + dx²−y² − (dxz + dyz)/2 − dz² is +0.01, with z along the axis of Vzz; Pt4's d orbitals hold 8.97 electrons, and dxy + dx²−y² − (dxz + dyz)/2 − dz² is +0.04, with z along the axis of Vzz. These counts move charge from anions to cations, so they compare only between sites with like neighbours, and to about 0.03 electron. A positive imbalance makes Vzz more positive, but uneven p orbitals, which aren't counted, often outweigh it.", "The gradient at Pt1, Pt2, Pt3 and Pt4 is what is left of large parts that cancel.", "At Hf and Cr, a coarser mesh of k-points may change the gradient by up to a quarter, or by 0.04 × 10²¹ V/m² where it is small.", "We haven't compared a gradient at Pt1, Pt2, Pt3 and Pt4 with measurement, so the known error doesn't cover it.", "The remaining notes are on the crystal's structure and ground state.", "The magnetic order is undecided, since the lowest states are too close to rank with confidence."]}, "run_times": {"this_property": ["r²SCAN single point with electric field gradients (12 atoms, 1,014 k-points, spin-polarised): 1.9 min on 16 vCPUs (Intel Xeon).", "r²SCAN single point with electric field gradients on a coarser k-mesh as a check (12 atoms, 486 k-points, spin-polarised): 2.9 min on 4 vCPUs (Intel Xeon).", "r²SCAN single point (12 atoms, 648 k-points, spin-polarised): 41 s on 16 vCPUs (AMD EPYC).", "Together these used 53 vCPU-minutes."]}}